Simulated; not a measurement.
{"title": "On AlN(0001), with three F for every four top Al atoms, one Al atom takes 2 Cl in exchange for the surface's halide", "sort": "ligand exchange", "process": "A model of a step in thermal atomic layer etching. Materials and reagents are varied systematically, so this pair needn't be a known or workable etch.", "surface": "AlN(0001), with three F for every four top Al atoms. The reacting atom is one of the top Al atoms, chosen for its bonds to F. It starts with 3 N and 3 F as neighbours, of which no F is terminal.", "notation": "Each energy is that of its equation's right side less the left, so it's negative where energy is released. What isn't in square brackets is a gas.", "series": [{"series": "On fluorides and fluorinated surfaces, a metal atom takes 2 Cl in exchange for the surface's halide", "what_changes": "the surface", "here": "AlN(0001), with three F for every four top Al atoms"}, {"series": "On AlN(0001), with three F for every four top Al atoms, one Al atom takes 2 of an anionic ligand in exchange for the surface's halide", "what_changes": "the ligand", "here": "Cl"}, {"series": "On AlN(0001), with three F for every four top Al atoms, one Al atom takes one Cl after another", "what_changes": "their number", "here": 2}], "method": {"slab": "The slab was cut from the bulk crystal, with 4 bilayers, and H on three in four of the back's N atoms, which fills its bands. The lowest 2 bilayers and those H are held. A search with a learned potential then led to a lower form of its top, which DFT confirmed and relaxed. For this record DFT relaxed all but the 76 held atoms of the slab's 152 (Al₆₄N₆₄H₁₂F₁₂), in a periodic cell of 12.42 by 12.42 Å at 120° (1.33 nm²) that is 30 Å high.", "dft": "Plane-wave PAW DFT in our DFT code, with a cutoff of 570 eV (around which the plane waves fade out), a 2×2 mesh of k-points shifted from Γ by 0.5 and 0.5 of a step, Gaussian smearing of 0.02 eV and a dipole correction. Each gas is one molecule in a box, at the same cutoff. Structures were converged on r²SCAN+rVV10's own forces, to 0.03 eV/Å unless a doubt says otherwise, by our optimiser, in which a learned potential only chooses the next point. Each energy is then a single point with a search for lower electronic states, magnetic ones included. The values in HSE06-D3(BJ), rev-vdW-DF2, RPBE and ωB97M-V are such single points on r²SCAN+rVV10's structures, and not those methods' own minima or saddles. RPBE has no dispersion term, so can put a state that dispersion binds, as it does a large adsorbed molecule, far too high.", "search": "Each changed surface was searched with the potential PET-MAD-S 1.6, learned from r²SCAN without spin, with D3(BJ) added, in 144 to 432 relaxations from random starts, short hot dynamics, ligands placed anew and hops of anions. Only forms in which every ligand is whole and bonded to the reacting atom, and no other metal atom has moved by over 1.6 Å, were counted. Those counts include a deeper search, from new starts and with more moves of anions, for the surface with 2 Cl on its Al atom and 2 F fewer. Molecules' shapes and spins were searched with the learned potential OrbMol-v2. DFT relaxed the lowest one or few of each, and its own lowest is given. A lower form may exist."}, "known_errors": ["This sort missed our check against the temperatures at which chlorosilanes and TiCl₄ begin to etch fluoride powders, which tests only an order. Over 17 cases, the energy of an atom's whole removal from one flat face in r²SCAN+rVV10 put 28 of 38 like pairs (74%) in the measured order, where the mark was 75% and chance gives 50%. Those cases rest on seven slabs, and no other ligand or sort of surface was tested.", "A search with twice the effort and another seed led DFT to a form of one of the changed surfaces over 0.1 eV lower in 11 of 46 repeated cases (by up to 1.33 eV). Those repeats were made without any deeper search. On halides, slabs with 1.5 to 2.1 times the atoms changed 12 cases' energies by 0.076 eV on average (2.1% of their mean size), and by at most 0.22. VASP, on the same structures and where it found the same total moments, changed 26 cases' energies by 0.035 eV on average (1.3% of their mean size), and by at most 0.18. A finer k-mesh changed 24 cases' energies by 0.007 eV on average (0.2% of their mean size), and by at most 0.08.", "With two or more ligands on the atom, one search alone can miss a far lower form. ", "Molecules and crystals passed our check of the changes between like cases, against measured or tabulated enthalpies, which include the vibrations that these energies lack. r²SCAN+rVV10's mean errors, with their shares of the enthalpies' mean size, were 0.17 eV (5%) for 19 sublimations of halides, 0.10 eV (9%) for 13 gaseous dimers and adducts, 0.31 eV (33%) for 9 gas reactions that each exchange two to four F for Cl (half of it from InF₃ alone) and 0.33 eV (35%) for 4 reactions that form gaseous acetylacetonates. In the first two groups its values mostly lie above the enthalpies. On r²SCAN+rVV10's structures the four shares were 4, 8, 50 and 52% in HSE06-D3(BJ); 11, 10, 39 and 46% in rev-vdW-DF2; 43, 42, 41 and 53% in RPBE; 4, 5, 35 and 24% in ωB97M-V.", "Energies are electronic ones, extrapolated to no smearing, with no zero-point, thermal or entropy terms and no spin–orbit coupling. They hold for this slab and coverage, and the slab's size wasn't varied for this case.", "These are differences between minima. No barrier was calculated, nor any decomposition of the ligands, and each gas is the one written molecule, though some would condense or form larger ones."], "doubts": ["Some of these results are doubtful; see the notes after them."], "values": [{"quantity": "energy to take up the last ligand from its acid", "definition": "[the surface with 1 Cl on its Al atom and 1 F fewer] + HCl → [the surface with 2 Cl on its Al atom and 2 F fewer] + HF", "eV": {"r²SCAN+rVV10": -0.06, "HSE06-D3(BJ)": -0.3, "rev-vdW-DF2": -0.03, "RPBE": 0.07, "ωB97M-V": -0.06}, "agreement": "The 4 methods with dispersion agree on the sign, and span 0.27 eV. RPBE, without dispersion, has the opposite sign to r²SCAN+rVV10."}, {"quantity": "energy to take up the last ligand from another reagent", "definition": "[the surface with 1 Cl on its Al atom and 1 F fewer] + SiCl₄ → [the surface with 2 Cl on its Al atom and 2 F fewer] + SiFCl₃", "eV": {"r²SCAN+rVV10": -0.6, "HSE06-D3(BJ)": -0.73, "rev-vdW-DF2": -0.51, "RPBE": -0.39, "ωB97M-V": -0.58}, "agreement": "The 4 methods with dispersion agree on the sign, and span 0.22 eV, or 37% of r²SCAN+rVV10's value. RPBE, without dispersion, has the same sign as r²SCAN+rVV10."}], "notes": ["With 1 Cl, 5 of the surface's own F have gone to new sites, and that state's energy includes this, on which the methods can differ much.", "With 2 Cl, 4 of the surface's own F have gone to new sites, and that state's energy includes this, on which the methods can differ much."], "states": {"about": "All of these are r²SCAN+rVV10's, unless a key names another method. An atom's number is its place in the cell, and a bonded neighbour is any atom within about 1.3 times the sum of the covalent radii. A slab's gap and edges are those of the whole thin slab at its k-points, surface states and underside included, so they aren't the material's own. Those points omit Γ, so they can overstate even the slab's gap, and serve only to compare states. The dipole is the whole cell's, and is positive where its positive end is on top. Numbers differ from state to state. Positions are those of the reacting atom, its ligands and their bonded neighbours, or of the atoms around a vacancy, with the vacuum along +z.", "each": [{"state": "the starting surface", "formula": "Al₆₄N₆₄H₁₂F₁₂", "bonded_neighbours_Å": {"Al123": "N107 1.96, N109 1.96, N102 1.96, F149 2.02, F147 2.03, F141 2.03"}, "bonds_that_tie_it_to_the_surface_Å": {"Al123": [1.96, 1.96, 1.96, 2.02, 2.03, 2.03]}, "bader_charges_e": {"Al123": 2.57}, "gap_eV": {"r²SCAN+rVV10": 3.6, "HSE06-D3(BJ)": 4.09}, "band_edges_from_the_vacuum_eV": {"r²SCAN+rVV10": {"highest_filled": -8.65, "lowest_empty": -5.05}, "HSE06-D3(BJ)": {"highest_filled": -9.32, "lowest_empty": -5.23}}, "dipole_e_Å": -3.21, "positions_Å": "N102 6.21 7.08 14.36; N107 3.17 7.21 14.36; N109 4.58 4.52 14.36; Al123 4.66 6.27 15.23; F141 3.05 5.74 16.34; F147 5.00 7.93 16.34; F149 5.92 5.15 16.34"}, {"state": "the surface with 1 Cl on its Al atom and 1 F fewer", "formula": "Al₆₄N₆₄H₁₂ClF₁₁", "other_starts_relaxed_by_dft_lie_higher_by_eV": [0.0, 0.03, 0.1], "bonded_neighbours_Å": {"Al123": "N102 1.86, N109 1.87, N107 1.92, Cl152 2.36"}, "bonds_that_tie_it_to_the_surface_Å": {"Al123": [1.86, 1.87, 1.92]}, "ligands'_bonds_to_metal_atoms_Å": ["Cl: Cl152–Al118 2.60, Cl152–Al123 2.36, Cl152–Al125 2.64"], "rise_from_its_starting_place_Å": -0.21, "bader_charges_e": {"Al123": 2.49, "Cl152": -0.83}, "gap_eV": {"r²SCAN+rVV10": 3.63, "HSE06-D3(BJ)": 4.12}, "dipole_e_Å": -3.2}, {"state": "the surface with 2 Cl on its Al atom and 2 F fewer", "formula": "Al₆₄N₆₄H₁₂Cl₂F₁₀", "other_starts_relaxed_by_dft_lie_higher_by_eV": [0.03, 0.07, 0.08], "bonded_neighbours_Å": {"Al123": "N102 1.86, N109 1.88, N107 1.90, Cl151 2.60, Cl152 2.71"}, "bonds_that_tie_it_to_the_surface_Å": {"Al123": [1.86, 1.88, 1.9]}, "ligands'_bonds_to_metal_atoms_Å": ["Cl: Cl151–Al118 2.66, Cl151–Al123 2.60, Cl151–Al125 2.37", "Cl: Cl152–Al116 2.49, Cl152–Al123 2.71, Cl152–Al127 2.40"], "rise_from_its_starting_place_Å": -0.19, "bader_charges_e": {"Al123": 2.49, "Cl151": -0.83, "Cl152": -0.83, "sum over the ligands": -1.66}, "gap_eV": {"r²SCAN+rVV10": 3.61, "HSE06-D3(BJ)": 4.09}, "band_edges_from_the_vacuum_eV": {"r²SCAN+rVV10": {"highest_filled": -9.0, "lowest_empty": -5.39}, "HSE06-D3(BJ)": {"highest_filled": -9.67, "lowest_empty": -5.58}}, "dipole_e_Å": -3.46, "positions_Å": "N102 6.28 7.14 14.45; N107 3.16 7.12 14.44; N109 4.65 4.50 14.40; Al116 6.17 8.92 15.02; Al118 7.91 6.33 15.21; Al123 4.75 6.26 15.04; Al125 6.21 3.68 15.00; Al127 3.18 8.89 15.06; Cl151 6.21 5.13 16.87; Cl152 4.64 8.27 16.86"}, {"state": "HCl", "formula": "HCl", "bonded_neighbours_Å": {"H1": "Cl2 1.28"}, "bader_charges_e": {"H1": 0.29, "Cl2": -0.29}}, {"state": "HF", "formula": "HF", "bonded_neighbours_Å": {"H1": "F2 0.92"}, "bader_charges_e": {"H1": 0.72, "F2": -0.72}}, {"state": "SiCl₄", "formula": "SiCl₄", "bonded_neighbours_Å": {"Si1": "Cl3 2.02, Cl2 2.02, Cl5 2.02, Cl4 2.02"}, "bader_charges_e": {"Si1": 3.03, "Cl5": -0.76}}, {"state": "SiFCl₃", "formula": "SiCl₃F", "bonded_neighbours_Å": {"Si1": "F2 1.57, Cl3 2.01, Cl4 2.01, Cl5 2.01"}, "bader_charges_e": {"Si1": 3.14, "F2": -0.86, "Cl5": -0.76}}]}, "notes_on_the_results": {"doubts": ["The slab is undoped, so the field of the crystal's spontaneous polarisation isn't screened by carriers. Its lowest empty level lies at its back, which narrows its gap and can take an adsorbate's electron."]}, "run_times": ["r²SCAN+rVV10 relaxation in our DFT code, with the learned potential PET-MAD choosing the steps, 9 runs (152 atoms): 72 to 286 s each on 16 vCPUs (AMD EPYC, Intel Xeon).", "r²SCAN+rVV10 single point in our DFT code, with a search for lower electronic states, 9 runs (152 atoms): 144 to 517 s each on 16 vCPUs (AMD EPYC, Intel Xeon).", "search for low forms with the learned potential PET-MAD and D3(BJ), 4 runs (152 atoms): 1,236 to 3,574 s each on 16 vCPUs (AMD EPYC, Intel Xeon).", "rev-vdW-DF2 single point in our DFT code, with a search for lower electronic states, 3 runs (152 atoms): 89 to 305 s each on 16 vCPUs (AMD EPYC, Intel Xeon).", "RPBE single point in our DFT code, with a search for lower electronic states, 3 runs (152 atoms): 73 to 283 s each on 16 vCPUs (AMD EPYC, Intel Xeon).", "HSE06-D3(BJ) single point in our DFT code, with a search for lower electronic states, 3 runs (152 atoms): 786 to 2,345 s each on 16 vCPUs (AMD EPYC, Intel Xeon).", "ωB97M-V single point in our DFT code, with a search for lower electronic states (152 atoms): 5,184 s on 16 vCPUs (Intel Xeon).", "a run of our DFT code that needed more memory, 2 runs (152 atoms): 1,151 to 1,492 s each on 16 vCPUs (AMD EPYC, Intel Xeon).", "ωB97M-V single point in our DFT code, with a search for lower electronic states, 2 runs (152 atoms): 74 to 75 s each on one H100.", "search for a molecule's low forms with the learned potential OrbMol-v2, 4 runs (2 to 5 atoms): 9 to 18 s each on 8 vCPUs (AMD EPYC).", "r²SCAN+rVV10 relaxation of a molecule in our DFT code, with the learned potential OrbMol-v2 choosing the steps, 4 runs (2 to 5 atoms): 12 to 17 s each on 16 vCPUs (AMD EPYC).", "r²SCAN+rVV10 single point of a molecule in our DFT code, with a search for lower electronic states, 4 runs (2 to 5 atoms): 31 to 37 s each on 8 vCPUs (AMD EPYC).", "rev-vdW-DF2 single point of a molecule in our DFT code, with a search for lower electronic states, 4 runs (2 to 5 atoms): 18 to 26 s each on 8 vCPUs (AMD EPYC).", "RPBE single point of a molecule in our DFT code, with a search for lower electronic states, 4 runs (2 to 5 atoms): 9 to 12 s each on 8 vCPUs (AMD EPYC).", "HSE06-D3(BJ) single point of a molecule in our DFT code, with a search for lower electronic states, 4 runs (2 to 5 atoms): 17 to 28 s each on 8 vCPUs (AMD EPYC).", "ωB97M-V single point of a molecule in our DFT code, with a search for lower electronic states, 4 runs (2 to 5 atoms): 60 to 99 s each on 8 vCPUs (AMD EPYC)."]}